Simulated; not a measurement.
{"formula": "Mn2SiO3(OH)2·H2O", "space_group": "Pca2_1", "property": "band gap", "method": {"name": "HSE06, without phonons or spin–orbit coupling", "program": "dft"}, "notes": ["Excitations within a partly filled d shell can absorb light far below this gap.", "Coordinates of k are in the reciprocal axes of the conventional cell.", "The remaining notes are on the crystal's structure and ground state.", "r²SCAN+U+rVV10 can choose the wrong magnetic order, or give one to a crystal that really has none."], "structure": {"cell": {"a": 12.672, "b": 7.178, "c": 5.322}, "sites": [["Mn", "4a", 0.0409, 0.1696, 0], ["Mn", "4a", 0.1891, 0.183, 0.4797], ["H", "4a", -0.0006, 0.334, 0.5038], ["H", "4a", 0.0636, 0.4804, 0.6795], ["H", "4a", 0.1187, 0.889, 0.2335], ["H", "4a", 0.1818, 0.4601, 0.1288], ["Si", "4a", 0.1855, 0.7879, 0.7949], ["O", "4a", 0.0518, 0.3432, 0.6446], ["O", "4a", 0.0727, 0.6913, 0.7492], ["O", "4a", 0.0754, 0.9851, 0.3078], ["O", "4a", 0.1762, 0.3256, 0.1316], ["O", "4a", 0.1818, 0.0124, 0.8076], ["O", "4a", 0.2307, 0.7172, 0.0738]], "relaxed_in": "r²SCAN+U+rVV10 (U = 1.7 eV on Mn)", "starting_structure": "a measured one from the Crystallography Open Database"}, "values": {"band_gap_eV": 4.06, "gap_type": "direct", "valence_top_at": "Γ", "conduction_bottom_at": "Γ", "least_direct_gap_eV": 4.06, "sizes_of_the_largest_moments_within_atomic_spheres_μB": {"Mn": 4.23}}, "ground_state": {"method": "r²SCAN+U+rVV10", "program": "dft", "energy_above_hull_meV_per_atom": 0, "band_gap_eV": 2.91, "magnetic_order": "antiferromagnetic"}, "notes_on_the_results": {"notes": ["The valence bands are as high at the zone-boundary point k = (0, 0.5, 0), to within 0.01 eV."], "on_the_method": {"known_error": "We have no test on such salts of divalent manganese, and in our tests on ten ionic halides without moments, to which it gave 4 to 6 eV, HSE06 was 1.1 to 2.6 eV narrower than the measured band gap."}}, "run_times": {"this_property": ["HSE06 single point with band energies (52 atoms, 18 k-points, bands at 6 k-points, spin-polarised): 2.2 min on 16 vCPUs (AMD EPYC)."]}}